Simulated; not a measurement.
{"formula": "Ca2SnIrO6", "space_group": "P2_1/c", "property": "band gap and magnetic moments under pressure", "method": {"name": "r²SCAN, from cells of slightly less and more volume with the shape and atoms relaxed, at 0 K", "program": "The DFT code (and the DFT code for the ground state's spin–orbit coupling)", "known_error": "In our tests of r²SCAN on nine mostly stiff crystals without moments, the gap's dE/d ln V was on average 1.0 eV from the measured one and its dE/dP 7 meV per GPa, though a soft crystal's error per GPa can be many times that, and those tests say nothing of a magnet's slopes."}, "notes": ["The slopes leave out spin–orbit coupling, which can change them.", "The remaining notes are on the crystal's structure and ground state.", "The magnetic orders were compared without spin–orbit coupling, which is strong on Ir, and can change which is lowest.", "r²SCAN can choose the wrong magnetic order, or give one to a crystal that really has none."], "caution": "Some of these results are doubtful; see the notes after them.", "values": {"gap_slope_with_pressure_meV_per_GPa": -1.4, "gap_slope_with_log_volume_eV": 0.24, "least_direct_gap_slope_with_log_volume_eV": 0.72, "log_moment_slope_with_log_volume": 0.28, "hydrostatic_bulk_modulus_GPa": 176}, "structure": {"cell": {"a": 5.426, "b": 5.683, "c": 9.392, "beta": 124.32}, "sites": [["Ca", "4e", 0.2683, 0.058, 0.7505], ["Sn", "2a", 0, 0, 0], ["Ir", "2d", 0.5, 0, 0.5], ["O", "4e", 0.151, 0.0404, 0.2556], ["O", "4e", 0.2527, 0.6973, 0.0524], ["O", "4e", 0.3595, 0.1982, 0.0538]], "relaxed_in": "r²SCAN", "starting_structure": "a calculated one from the Alexandria database"}, "ground_state": {"method": "r²SCAN", "program": "The DFT code, and the DFT code for spin–orbit coupling, in r²SCAN's locally collinear form", "energy_above_hull_meV_per_atom": 57, "band_gap_eV": 0.38, "band_gap_with_spin_orbit_eV": 0.42, "magnetic_order": "antiferromagnetic"}, "notes_on_the_results": {"notes": ["With 1% less and more volume (steps of 0.01 in ln V), and the shape and atoms relaxed, in the same magnetic order, the pressure changes by +1.80 and −1.73 GPa, which is a bulk modulus of 176 GPa. Each 1% of volume changes a by 0.41%, b by 0.24% and c by 0.41%, and the angles too.", "The r²SCAN gap changes by −3 meV when squeezed and by +2 meV when stretched, so dE/d ln V is 0.24 eV and dE/dP is −1.4 meV per GPa.", "The least direct gap changes by −7 meV when squeezed and by +7 meV when stretched, so its dE/d ln V is 0.72 eV and its dE/dP is −4.1 meV per GPa.", "The integral of the spin density's size, which is 0.10 μB per atom, changes by −0.29% when squeezed and by +0.28% when stretched, so d ln m/d ln V is 0.28.", "A slope of under 1 eV in the volume is within the method's error, so even its sign is unsure.", "The remaining notes are on the crystal's structure and ground state.", "Without a U, the gap in r²SCAN of a compound with moments on an open d shell can be several times too narrow.", "Spin–orbit coupling takes the ground state's largest spin moment from 0.45 to 0.13 μB.", "The two runs' gaps are 0.42 eV with the coupling and 0.40 eV without it. The gap with the coupling is given as it stands, so its difference from the ground state's own gap includes the change of PAW data. With the coupling, single spins ended up to 88° from their starting order and axis, so its changes include that.", "With spin–orbit coupling, Ir's spin density can point many ways within each atom, and r²SCAN has no unique form for that. The run with it takes the locally collinear form, which follows the spin's direction at each point. The gap and Ir's spin can depend strongly on that choice, and on the code. The projected form, which is the DFT code's default and takes only the spin along one axis, tends to give narrower gaps, and the multicollinear form wider ones. None is known to be the most accurate."]}, "run_times": {"this_property": ["r²SCAN relaxation in a fixed cell, 9 runs (40 atoms, 80 k-points, spin-polarised): from 67 s (1 step) to 2.4 min (4 steps) on 16 vCPUs (Intel Xeon), summing to 15 min.", "r²SCAN single point with band energies, 3 runs (40 atoms, 80 k-points, bands at 72 k-points, spin-polarised): 84 s to 2.4 min each on 16 vCPUs (Intel Xeon), summing to 5.8 min.", "Together these used 5.6 vCPU-hours."]}}